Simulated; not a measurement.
{"formula": "BaTe", "space_group": "Fm-3m", "property": "relaxed structure and ground state", "method": {"name": "revPBE", "program": "dft", "in_general": "The crystal is relaxed with density functional theory in a plane-wave PAW code, using revPBE, a GGA functional, with spin. DFT starts from a learned potential's guess (PET-MAD or PET-OMat) where that lies near the starting structure, and from the starting structure too where the guess goes far. A few collinear magnetic orders are tried wherever a moment survives, and the relaxation keeps the starting symmetry unless such an order lowers it. All this is at 0 K, for perfectly ordered crystals, without zero-point energy, spin–orbit coupling, a Hubbard U or long-range dispersion forces.", "caveats": ["Spin–orbit coupling, which is left out, may narrow this gap. In our tests on 257 tellurides, pooled over methods from PBE and r²SCAN to hybrids and G₀W₀, it took 0.2 eV off the gap in the median, and up to 0.6."]}, "structure": {"cell": {"a": 7.141}, "sites": [["Ba", "4a", 0, 0, 0], ["Te", "4b", 0.5, 0.5, 0.5]], "relaxed_in": "revPBE", "starting_structure": "a measured one from the Crystallography Open Database", "before_relaxation": {"space_group": "Fm-3m", "cell": {"a": 6.986}, "sites": [["Ba", "4a", 0, 0, 0], ["Te", "4b", 0.5, 0.5, 0.5]]}}, "values": {"volume_Å3_per_atom": 45.52, "density_g_per_cm3": 4.83, "formation_energy_eV_per_atom": -1.827, "band_gap_eV": 1.8, "least_direct_gap_eV": 2.15, "magnetic_order": "none"}, "measured": ["Measured at an unlisted temperature: a = 6.986 Å (Wyckoff, Crystal Structures, volume 1, 1963; COD 9008602). The relaxed volume is 6.8% larger."], "notes_on_the_results": {"notes": ["Relaxed BaTe: space group Fm-3m, 2 atoms in the primitive cell, 45.52 Å³ per atom, 4.83 g/cm³", "Neighbours: Ba has 6 Te at 3.57 Å [BaTe₆ octahedron]. Te has 6 Ba at 3.57 Å.", "Formation energy: −1.827 eV per atom, from bcc Ba (space group Im-3m) and trigonal Te (space group P3_121).", "Magnetism: no moments survive from a start with parallel spins.", "Band gap (revPBE): 1.80 eV, indirect, from Γ to X. The least direct gap is 2.15 eV, at X. Spin–orbit coupling, which is left out, may narrow this gap. In our tests on 257 tellurides, pooled over methods from PBE and r²SCAN to hybrids and G₀W₀, it took 0.2 eV off the gap in the median, and up to 0.6."]}, "run_times": {"this_calculation": ["revPBE single point (2 atoms, 5×5×5 k-mesh, spin-polarised): 1 s on 4 vCPUs (AMD EPYC).", "revPBE relaxation, 2 runs (2 atoms): 2 s (5×5×5 k-mesh, 5 steps) and 2 s (432 k-points, 3 steps) on 4 vCPUs (AMD EPYC).", "revPBE single point with band energies, 2 runs (2 atoms, 5×5×5 k-mesh): 1 s (bands at 29 k-points) and 1 s (bands at 5 k-points) on 4 vCPUs (AMD EPYC).", "Together these used 28 vCPU-seconds."]}}